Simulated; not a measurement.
{"formula": "Ag2Al2Te3S", "space_group": "C2", "property": "self-trapping of a carrier as a small polaron", "of": {"carrier": "hole"}, "method": {"name": "r²SCAN+rVV10 supercell at one k-point, searched from several distortions in PBEsol, with the carrier's self-interaction avoided by taking its energy from an orbital of the distorted, neutral cell and its forces from a run with a twentieth of it", "program": "VASP 6.6.1, with our DFT code for the permittivities", "known_error": "In 34 cases in oxides and halides, of which only three were free holes, it agreed with measurement on whether a carrier traps itself."}, "notes": ["A starting distortion around a single atom was calculated for Te, Ag and S, and for no other element.", "Only a few of the crystal's bonds and sites were distorted, so a trap elsewhere isn't ruled out.", "The values leave out spin–orbit coupling.", "The remaining notes are on the crystal's structure and ground state.", "r²SCAN+rVV10 puts Cu's and Ag's filled d levels too high, so such a compound's gap is typically 0.6 to 1.1 eV too narrow, and can close."], "structure": {"cell": {"a": 12.931, "b": 6.252, "c": 6.12, "beta": 116.75}, "sites": [["Ag", "4c", 0.1121, 0, 0.8313], ["Al", "4c", 0.1183, 0.4647, 0.3849], ["Te", "2a", 0, 0.7032, 0], ["Te", "4c", 0.2476, 0.2207, 0.2635], ["S", "2b", 0, 0.2751, 0.5]], "relaxed_in": "r²SCAN+rVV10", "starting_structure": "a calculated one, made by putting other elements into a structure from the Materials Project or the Crystallography Open Database and relaxing it with the learned potential PET-OMat"}, "values": {"trapping_energy_eV": 0.0}, "ground_state": {"method": "r²SCAN+rVV10", "program": "our DFT code", "energy_above_hull_meV_per_atom": 37, "magnetic_order": "none"}, "notes_on_the_results": {"notes": ["The supercell has 48 atoms, and its images lie 11.5 Å apart. In that cell, at one mean-value k-point, away from Γ, VASP relaxed six starting distortions with PBEsol, in which none bound the hole, and then the likeliest of them with r²SCAN+rVV10. In r²SCAN+rVV10, at that k-point, the undistorted cell's highest filled orbital is 55% on Te, 35% on Ag and 9% on S, counting only what lies within spheres about the atoms.", "No self-trapped hole was found. From the likeliest starting structure it spread too far to count as localised in both functionals, even when the forces that it exerts on the atoms were artificially increased. So the trapping energy is given as 0. A large polaron, wider than the cell, isn't ruled out."]}, "run_times": {"this_property": ["Our DFT code, r²SCAN single point, 2 runs (8 atoms): 8 s (48 k-points) and 11 s (180 k-points) on 4 vCPUs.", "Our DFT code, r²SCAN single point with band energies, 2 runs (8 atoms, 48 k-points): 8 s (bands at 5 k-points) and 20 s (bands at 106 k-points) on 4 vCPUs (Intel Xeon 6975P-C).", "Our DFT code, r²SCAN DFPT Γ-point phonons, permittivity and Born charges with their ground state (8 atoms, 72 k-points, further k-points of its own for the field's response): 76 s on 16 vCPUs (Intel Xeon).", "pydefect, finite-size charge corrections: 3 s on 4 vCPUs (AMD EPYC)."]}}